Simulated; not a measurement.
{"formula": "Sr2CuTeS5", "space_group": "Cmc2_1", "property": "magnetic ground state among collinear orders", "method": {"name": "r²SCAN", "program": "dft", "known_error": "On insulators without a U in our tests, it told rightly whether a magnet has a net moment or is an antiferromagnet in 124 of 135, missed measured ordered moments by 0.4 μB on average, and gave an order to 9 of 22 that really have none. Its competing phases and elements may have used any of our builds. Put on one zero, their energies agreed within 0.13 meV per atom in nine of ten, but about one magnetic run in fifty ended in another state."}, "notes": ["The moments are spins alone, and a site's is that within a sphere whose radius is about 0.4 of its atom's shortest bond.", "A label such as S5 counts that element's sites, in the structure's order.", "The values with spin–orbit coupling rest on a further run, with no atom moved and the spins started along c. All the others leave it out."], "caution": "Some of these results are doubtful; see the notes after them.", "values": {"magnetic_order": "antiferromagnetic", "kind_of_order_is_decided_in_this_method": true, "net_moment_μB_per_formula_unit": 0.0, "site_moments_μB": {"Cu": [0.23, -0.23], "S5": [0.09, -0.09]}, "with_spin_orbit": {"sizes_of_spin_moments_μB": {"Cu": 0.24}}, "without_it_on_the_same_k_points": {"sizes_of_spin_moments_μB": {"Cu": 0.24}}, "list_of_orders": [{"order": "the ground state's order (spins opposed in all of the Cu–Cu pairs at 3.98 Å and none at 6.07 Å)", "energy_meV_per_magnetic_atom": -8.3}, {"order": "spins opposed in all of the Cu–Cu pairs at 3.98 Å and half at 6.07 Å", "energy_meV_per_magnetic_atom": -6.1}, {"order": "spins opposed in all of the Cu–Cu pairs at 3.98 Å and all at 6.07 Å", "energy_meV_per_magnetic_atom": -2.8}, {"order": "no moments", "energy_meV_per_magnetic_atom": 0}]}, "structure": {"cell": {"a": 4.016, "b": 17.519, "c": 11.959}, "sites": [["Sr", "4a", 0, 0.1122, 0], ["Sr", "4a", 0, 0.1197, 0.3777], ["Cu", "4a", 0, 0.4734, 0.2407], ["Te", "4a", 0, 0.2081, 0.684], ["S", "4a", 0, 0.0317, 0.673], ["S", "4a", 0, 0.2882, 0.0321], ["S", "4a", 0, 0.2936, 0.3362], ["S", "4a", 0, 0.3482, 0.6875], ["S", "4a", 0, 0.4994, 0.9218]], "relaxed_in": "r²SCAN", "starting_structure": "a calculated one from the Alexandria database"}, "ground_state": {"method": "r²SCAN", "program": "dft", "energy_above_hull_meV_per_atom": 69}, "notes_on_the_results": {"notes": ["By their coarse meshes of k-points, the list's energies can be several meV off.", "Spins are opposed in all of the Cu–Cu pairs at 4.02 Å. The spins form alternating (110) layers, 3.9 Å apart. Only some starts reach its moments, and DFT often gives such a metal moments that the real one lacks, so this one's may not be real.", "This is the lowest state found from 11 collinear starts. The list's distances and energies, per Cu, are from rougher runs with fewer k-points, on the structure relaxed from parallel spins. With the two compared states relaxed and with the full k-points, this state lies 23 meV per Cu below the state without moments.", "The ground state's band edges weren't searched for again with spin–orbit coupling, so its gap with that may be too wide.", "In r²SCAN, a gap as narrow as this crystal's is often half the real one, or less."]}}